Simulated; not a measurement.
{"title": "The resistivity that dilute Ga adds to CoSi2", "method": "Plane-wave PAW DFT in our DFT code, at 570 eV with a Fermi–Dirac smearing of 0.1 eV. In a small cell of 81 sites, r²SCAN relaxed each defect from one or more shaken starts with no symmetry, and the lowest end was searched for lower electronic and magnetic states in each functional but LAK, which is run without spin, and only where r²SCAN finds no moment. A moment that gains under 0.01 eV is dropped. That form, and up to two within 0.2 eV of it, were then relaxed with their symmetry held in a large cell of 192 sites at the crystal's own lattice, which chose between them. The resistivity is that of a lone defect in the infinite metal, to all orders in the large cell's self-consistent potential (on 4×4×4 k-points), and is averaged over its equivalent sites and orientations. One at.% is one defect for each 100 of the crystal's atoms. Between the sites, a separate search in that small cell began from the host's own relaxed interstitials, with the guest in the place of a neighbouring host atom. Up to five of its lowest new ends were further starts, and were ranked in the large cell too. One is taken if it's lower by about 0.02 eV or more. PBEsol, RPBE and LAK take the same structure, scaled to their own volume of the crystal. It's the cold, dilute limit, with no phonons, clusters or Kondo effect, and with no spin–orbit coupling unless that is named.", "our tests": "In our r²SCAN tests on about ten symmetric defects in six good metals, a denser mesh or a smearing of 0.04 eV changed the resistivity by at most 2%, and a cell of half the size by at most 4% (or 5% for one very weak scatterer). On 28 impurities' places, about twice as many fresh starts of the same kinds found nothing lower by more than about 0.01 eV, but other kinds of start often did. The functionals' spread is no bound on the error. Every guest between the sites also had a separate search, which began with it in a host atom's place. That found a lower form for about one in twelve, all in compounds, and their records give that form or tell of it. About half of all the guests between the sites also had a wider search in VASP, which led to a form lower than ours for about 4% of them, so some of the rest probably have one too. Where H, B, C, N, O, F, P, S, Cl or Ar stands for a host atom, it was also searched from farther off that site. That found a lower form or pair at about one site in five, as their records say. Other guests had that search only in a few roomy hosts. About 600 of the searched sites also had a wider search in VASP, which led to a still lower form or pair at about 4% of them, so some of the rest probably have one too.", "lab check": "This method passed its lab check on elemental metals. The main method differed from the measured residual resistivities of 67 solutes and vacancies, in 12 elemental metals, by 30% on average, where our limit for passing is 35%. The 6 vacancies were off by a factor of 1.6 on average (5 too high), and the 12 solutes in cobalt by a factor of 1.6 on average (11 too low). The worst was a magnetic solute, too low by a factor of 4.9 in r²SCAN, but within a quarter in three other functionals. The main method differed from 6 less certain values, among them Ru's only two, by a factor of 2.3 on average. We found no measurement for Rh, Ir or a compound.", "host": {"formula": "CoSi2", "structure": "fluorite", "space group": "Fm-3m (225)", "a, b and c in r²SCAN, Å": [5.316, 5.316, 5.316]}, "defects": [{"defect": "Ga as an extra atom that has pushed Co off its site", "the added resistivity in the dilute limit, in µΩ·cm per at.%, as a mean over directions": {"r²SCAN": 14.7, "PBEsol": 14.7, "RPBE": 15.2, "LAK": 14.8}, "the methods' range, as % of their mean": 3, "that resistivity from the small cell, in r²SCAN": {"relaxed": 15.5}, "the relaxed defect, in r²SCAN": {"nearest atoms' distances from it, Å (and those of their sites in the perfect crystal)": ["1 Co at 2.43 (0.03)", "4 Si at 2.46 (2.28)", "4 Si at 2.58 (2.32)"], "largest move of a host atom, Å": 2.4, "its distance from the nearest site, which is Co's, Å": 0.03, "host atoms that moved over 1 Å": ["Co by 2.40 Å, to 2.16 Å from the nearest site, which is Si's"], "swelling of the crystal at a fixed number of sites, Å³, from the stress": 13.6, "Bader charge, e": -0.29, "host atoms' median Bader charges, e": {"Co": -1.17, "Si": 0.58}}, "search": {"starts": 2, "of which ended in this form": 1, "next lowest ends, in r²SCAN": [{"eV higher, in the large cell": 0.81, "nearest atoms": {"Si": 8, "Co": 6}, "shortest distance, Å": 2.5}]}, "doubts": ["Some of these results are doubtful; see the notes after them."], "notes_on_the_results": {"doubts": ["A host atom has moved 2.40 Å from its site, so the method is less reliable for it.", "In r²SCAN it lies 0.2 eV above two separate defects, Ga on the Co site and an extra Co atom, so it's probably only metastable against parting into those."]}}, {"defect": "Ga on the Co site", "the added resistivity in the dilute limit, in µΩ·cm per at.%, as a mean over directions": {"r²SCAN": 3.8, "PBEsol": 3.77, "RPBE": 3.92, "LAK": 3.96}, "the methods' range, as % of their mean": 5, "that resistivity from the small cell, in r²SCAN": {"relaxed": 3.92, "with the host's atoms left on their sites": 7.64}, "the relaxed defect, in r²SCAN": {"nearest atoms' distances from it, Å (and those of their sites in the perfect crystal)": ["8 Si at 2.48 (2.30)"], "largest move of a host atom, Å": 0.18, "swelling of the crystal at a fixed number of sites, Å³, from the stress": 9.7, "Bader charge, e": -0.47, "host atoms' median Bader charges, e": {"Co": -1.17, "Si": 0.58}}, "search": {"starts": 1}}, {"defect": "Ga on the Si site", "the added resistivity in the dilute limit, in µΩ·cm per at.%, as a mean over directions": {"r²SCAN": 1.47, "PBEsol": 1.37, "RPBE": 1.42, "LAK": 1.51}, "the methods' range, as % of their mean": 10, "that resistivity from the small cell, in r²SCAN": {"relaxed": 1.54, "with the host's atoms left on their sites": 2.19}, "the relaxed defect, in r²SCAN": {"nearest atoms' distances from it, Å (and those of their sites in the perfect crystal)": ["4 Co at 2.37 (2.30)", "6 Si at 2.67 (2.66)"], "largest move of a host atom, Å": 0.07, "swelling of the crystal at a fixed number of sites, Å³, from the stress": 3.5, "Bader charge, e": 0.49, "host atoms' median Bader charges, e": {"Co": -1.16, "Si": 0.58}}, "search": {"starts": 1}}], "where it sits": {"about": "Each place's energy over the lowest one's, in eV, with any host atom that it replaces returned to the crystal. Vibrations are left out, and this doesn't say how much dissolves. The energies depend on the host's chemical potentials, and are given at the two outer bounds, where one of its own point defects costs nothing. A compound that forms a second phase first can stop an eV or more short of either. A functional is left out if those defects lack it, or if in it they would form by themselves. A place that is lowest at both bounds is lowest at any composition, and otherwise these don't settle it.", "at the bound that is rich in Co": {"as an extra atom that has pushed Co off its site": {"r²SCAN": 1.24, "PBEsol": 1.1, "RPBE": 1.26}, "on the Co site": {"r²SCAN": 1.03, "PBEsol": 0.94, "RPBE": 1.16}, "on the Si site": {"r²SCAN": 0.0, "PBEsol": 0.0, "RPBE": 0.0}}, "at the bound that is rich in Si": {"as an extra atom that has pushed Co off its site": {"r²SCAN": 1.15, "PBEsol": 1.02, "RPBE": 1.01}, "on the Co site": {"r²SCAN": 0.0, "PBEsol": 0.0, "RPBE": 0.0}, "on the Si site": {"r²SCAN": 0.38, "PBEsol": 0.35, "RPBE": 0.2}}, "halfway between those": {"as an extra atom that has pushed Co off its site": {"r²SCAN": 1.01, "PBEsol": 0.89, "RPBE": 1.04}, "on the Co site": {"r²SCAN": 0.33, "PBEsol": 0.3, "RPBE": 0.48}, "on the Si site": {"r²SCAN": 0.0, "PBEsol": 0.0, "RPBE": 0.0}}}, "series": ["The resistivity of Ga between the sites in conductors for wiring", "The resistivity of foreign atoms between the sites of CoSi2", "The resistivity of Ga in place of an atom in conductors for wiring", "The resistivity of foreign atoms on the Co site of CoSi2", "The resistivity of foreign atoms on the Si site of CoSi2"], "structures, in r²SCAN": {"crystal": {"primitive vectors, Å": [[0.0, 2.658, 2.658], [2.658, 0.0, 2.658], [2.658, 2.658, 0.0]], "atoms, Å": ["Co 0 0 0", "Si 1.329 1.329 1.329", "Si 3.987 3.987 3.987"], "supercell, in primitive vectors": [[4, 0, 0], [0, 4, 0], [0, 0, 4]]}, "Ga as an extra atom that has pushed Co off its site": {"place in the crystal, Å": [2.658, 2.658, -0.031], "nearest atoms, from there": ["Ga 0 0 0", "Co 0 0 2.434", "Si -1.438 1.438 -1.389", "Si 1.438 -1.438 -1.389", "Si -1.438 -1.438 -1.389", "Si 1.438 1.438 -1.389", "Si -1.511 -1.511 1.442", "Si 1.511 1.511 1.442", "Si -1.511 1.511 1.442", "Si 1.511 -1.511 1.442", "Co -2.657 0 -2.626", "Co 0 2.657 -2.626", "Co 0 -2.657 -2.626", "Co 2.657 0 -2.626", "Co 0 -2.598 2.707", "Co 2.598 0 2.707", "Co -2.598 0 2.707", "Co 0 2.598 2.707", "Co -2.682 -2.682 0.018", "Co 2.682 2.682 0.018", "Co -2.682 2.682 0.018", "Co 2.682 -2.682 0.018", "Si 1.331 -1.331 -3.983", "Si -1.331 1.331 -3.983", "Si -1.331 -1.331 -3.983", "Si 1.331 1.331 -3.983"]}, "Ga on the Co site": {"place in the crystal, Å": [0.0, 0.0, 0.0], "nearest atoms, from there": ["Ga 0 0 0", "Si 1.431 1.431 1.431", "Si -1.431 -1.431 1.431", "Si -1.431 1.431 -1.431", "Si -1.431 1.431 1.431", "Si 1.431 -1.431 -1.431", "Si 1.431 -1.431 1.431", "Si 1.431 1.431 -1.431", "Si -1.431 -1.431 -1.431", "Co 2.66 2.66 0", "Co -2.66 -2.66 0", "Co 2.66 0 2.66", "Co 0 -2.66 2.66", "Co -2.66 0 -2.66", "Co 0 2.66 -2.66", "Co 0 2.66 2.66", "Co -2.66 0 2.66", "Co -2.66 2.66 0", "Co 0 -2.66 -2.66", "Co 2.66 0 -2.66", "Co 2.66 -2.66 0"]}, "Ga on the Si site": {"place in the crystal, Å": [1.329, 1.329, 1.329], "nearest atoms, from there": ["Ga 0 0 0", "Co -1.367 -1.367 -1.367", "Co 1.367 1.367 -1.367", "Co 1.367 -1.367 1.367", "Co -1.367 1.367 1.367", "Si 0 0 2.672", "Si 0 2.672 0", "Si -2.672 0 0", "Si 2.672 0 0", "Si 0 -2.672 0", "Si 0 0 -2.672", "Si 2.664 2.664 0.002", "Si -2.664 -2.664 0.002", "Si 2.664 0.002 2.664", "Si -0.002 -2.664 2.664", "Si -2.664 0.002 -2.664", "Si -0.002 2.664 -2.664", "Si 0.002 2.664 2.664", "Si -2.664 -0.002 2.664", "Si -2.664 2.664 -0.002", "Si 0.002 -2.664 -2.664", "Si 2.664 -0.002 -2.664", "Si 2.664 -2.664 -0.002"]}}, "run_times": ["r²SCAN relaxation of the perfect crystal in our DFT code (3 atoms): 4 s on 8 vCPUs (AMD EPYC).", "r²SCAN relaxations from several starts, without symmetry, in our DFT code, 4 runs (81 to 82 atoms): 301 to 765 s each on 16 vCPUs (AMD EPYC, AMD EPYC 9755, Intel Xeon 6975P-C).", "r²SCAN relaxation in our DFT code, 4 runs (192 to 193 atoms): 87 to 290 s each on 16 vCPUs (AMD EPYC 9755, Intel Xeon, Intel Xeon 6975P-C).", "r²SCAN search for lower electronic states in our DFT code, 3 runs (81 to 82 atoms): 177 to 608 s each on 16 vCPUs (AMD EPYC, AMD EPYC 9755, Intel Xeon 6975P-C).", "PBEsol stresses of the perfect crystal, for its volume, in our DFT code (3 atoms): 7 s on 8 vCPUs (AMD EPYC).", "PBEsol search for lower electronic states in our DFT code, 3 runs (81 to 82 atoms): 89 to 210 s each on 16 vCPUs (AMD EPYC, AMD EPYC 9755, Intel Xeon 6975P-C).", "RPBE stresses of the perfect crystal, for its volume, in our DFT code (3 atoms): 8 s on 8 vCPUs (AMD EPYC).", "RPBE search for lower electronic states in our DFT code, 3 runs (81 to 82 atoms): 94 to 264 s each on 16 vCPUs (AMD EPYC, Intel Xeon, Intel Xeon Platinum 8488C).", "r²SCAN residual resistivity in our DFT code, 8 runs (81 to 193 atoms): 39 to 790 s each on 16 vCPUs (AMD EPYC, AMD EPYC 9755, Intel Xeon, Intel Xeon 6975P-C).", "PBEsol residual resistivity in our DFT code, 3 runs (192 to 193 atoms): 151 to 686 s each on 16 vCPUs (AMD EPYC, Intel Xeon Platinum 8259CL).", "RPBE residual resistivity in our DFT code, 3 runs (192 to 193 atoms): 234 to 286 s each on 16 vCPUs (AMD EPYC, Intel Xeon 6975P-C).", "LAK stresses of the perfect crystal, for its volume, in our DFT code (3 atoms): 12 s on 8 vCPUs (AMD EPYC).", "LAK residual resistivity in our DFT code, 3 runs (192 to 193 atoms): 314 to 402 s each on 16 vCPUs (AMD EPYC, Intel Xeon, Intel Xeon 6975P-C).", "r²SCAN single point on the perfect supercell in our DFT code, 2 runs (81 to 192 atoms): 10 to 18 s each on 16 vCPUs (AMD EPYC).", "PBEsol single point on the perfect supercell in our DFT code (192 atoms): 19 s on 16 vCPUs (AMD EPYC).", "RPBE single point on the perfect supercell in our DFT code (192 atoms): 17 s on 16 vCPUs (AMD EPYC).", "r²SCAN stresses of the perfect crystal, for its volume, in our DFT code (3 atoms): 13 s on 8 vCPUs (AMD EPYC)."]}